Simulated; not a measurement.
{"formula": "Ni2Zn3In", "space_group": "P6/mmm", "property": "Bader charges", "method": {"name": "r²SCAN, with Bader's analysis of the density", "program": "our DFT code", "known_error": "In our tests on over 100 crystals, our DFT code's and VASP's mean charges of an element differed by 0.01 e in the median, and by about 0.3 e at most, in perchlorates, where our DFT code's match a calculation with all the electrons."}, "notes": ["A Bader charge is not an oxidation state: in a salt it's usually smaller, and in an alloy it also counts how the atoms share the space.", "Our own script averages the atoms' charges, and gives any maximum of the density on a bond between two like atoms of a non-metal or metalloid to those atoms.", "Electrons between the atoms, as in an electride, count as an atom's unless the density has a maximum there."], "values": {"mean_charges_e": {"Ni": -0.33, "Zn": 0.06, "In": 0.46}, "mean_basin_volumes_Å3": {"Ni": 13.2, "Zn": 13.1, "In": 19.3}}, "structure": {"cell": {"a": 4.897, "c": 4.097}, "sites": [["Ni", "2c", "1/3", "2/3", 0], ["Zn", "3g", 0.5, 0, 0.5], ["In", "1a", 0, 0, 0]], "relaxed_in": "r²SCAN", "starting_structure": "a calculated one from the Alexandria database"}, "ground_state": {"method": "r²SCAN", "program": "our DFT code", "energy_above_hull_meV_per_atom": 88, "magnetic_order": "none"}, "run_times": {"this_property": ["Our DFT code, r²SCAN single point with Bader charges (6 atoms, 1,200 k-points): 18 s on 4 vCPUs (AMD EPYC)."]}}